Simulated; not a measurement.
{"material": "amorphous SiO₂/largely crystalline HfO₂ with an oxide layer of 75% Sn and 25% Sc", "family": "dipole layers between amorphous silica and largely crystalline hafnia", "design": {"dopant": "Sc", "codopant": "Sn", "share": 75}, "added_cations_1e14_per_cm2": {"Sc": 1.81, "Sn": 5.44}, "method": "Learned potentials made this structure. NEP89 quenched the two films, and PET-MAD relaxed them, and then, with every mass set to 25 u, melted the middle of the stack at 5000 K, held it at 3200 K for 4.5 ps, cooled it to 1400 K in 9 ps and then to 100 K, and relaxed it. r²SCAN at 500 eV (PAW, Γ point, dipole correction) then relaxed it for up to 12 steps, towards 0.12 eV/Å. Atoms tagged 0 stayed where the potentials put them, and those tagged 2 moved as one body. The undoped stacks' and crystalline oxides' values were calculated beforehand in the DFT code, with the same PAW files. A threshold shift is the vacuum step of a blank, which is the same stack with a layer of HfO₂, less this stack's.", "check_against_measurements": "This method missed its check: for six elements, differences between mean shifts were 0.32 V off, where 0.25 was allowed and predicting no change gives 0.44. That supports a large change's direction, and not its size. The other quantities are unchecked. Measured with Sc alone, in other stacks: −0.05 V for a whole film of its oxide, with fixed charge taken out (Adachi et al., ECS Transactions 11(4), 157, 2007). No measured shift was compared for Sn.", "limits": "There is no silicon channel, gate metal or fixed charge, and the layer was put at the interface by hand. The potentials have no explicit long-range electrostatics. PET-MAD's energies favour large dipoles more than r²SCAN's do, so it probably exaggerates differences between layers. The slab's free faces can set its gap. The melt's height is fixed by an assumed volume for each oxide, which the added thickness mostly repeats.", "note": "This is one small glass. Its step scatters from glass to glass by 0.6 to 1.2 V, depending on the layer, so only the mean of many is a prediction. A state's shares are as the DFT code divides it among the atoms, and another division would give other shares.", "zero_of_the_shifts": "The blank only adds HfO₂ to HfO₂, which should shift nothing, yet its vacuum step lies 0.26 ± 0.05 V from that of the stack with no layer, for an unknown cause. So the zero of these shifts is unsure by about that much, and those from the blank were mostly more negative than the measured ones. This layer's mean shift is negative from the blank and positive from the stack with no layer, so the calculation doesn't show which way it moves a threshold.", "threshold_shift_of_all_cells_V": {"mean": -0.063, "standard_error": 0.071, "cells": 120, "mean_from_the_stack_with_no_layer": 0.221}, "r2SCAN": {"vacuum_step_hafnia_less_silica_eV": -0.441, "slab_gap_eV": 2.069, "highest_filled_state_shares": {"O": 0.96, "Si": 0.0, "Hf": 0.04, "Sn": 0.0, "Sc": 0.0}, "lowest_empty_state_shares": {"O": 0.56, "Si": 0.03, "Hf": 0.05, "Sn": 0.35, "Sc": 0.01}, "threshold_shift_V": -1.059, "largest_force_left_eV_per_angstrom": 0.094, "dopants": {"Sc": {"effective_coordination_number": 4.54, "oxygen_bond_angstrom": 2.07, "share_of_its_oxygens_on_Si": 0.55, "share_of_its_oxygens_on_Hf": 0.36}, "Sn": {"effective_coordination_number": 5.19, "oxygen_bond_angstrom": 2.047, "share_of_its_oxygens_on_Si": 0.45, "share_of_its_oxygens_on_Hf": 0.59}}, "Si_O_Si_bridges": 41, "oxygens_on_one_Si": 14, "O_O_bonds": 0}, "structure_from_the_learned_potentials": {"cell_angstrom": [10.5, 10.5, 29.0], "elements": "O Si O O O O Si O O O Si O O O Si O O Si O Si O Si O O O Si O Si Si O Si Si O O O O Si O O O O O Si O O O O O Si Si Si Si O O O O O O O O Si O O Si Si Si O O Si O Si O O Hf O Hf Hf Hf Hf O Hf O Hf Hf O O Hf O Hf O Hf O Hf O O Hf O O O Hf O Hf O O O O O O O O O O Hf O O O O O O O O O O O Hf Hf Hf O Hf O O Hf O O O O Hf O Hf O Hf O O O Sn O Sn Sc O O O Sn O O O Sn O O O Sc O O O O O Sn Sn", "tags": "01010000100110100100010101110100001000111101111011010101101111101001001111221122122112121211222211111221222112212122211112221221111212111222212111111111111111111111111", "positions_angstrom": [[2.121, 7.28, 5.148], [6.186, 9.492, 9.589], [10.264, 1.556, 7.883], [5.682, 8.908, 13.601], [2.691, 8.242, 7.638], [8.355, 8.876, 6.703], [4.831, 10.38, 6.032], [0.05, 10.174, 5.923], [3.708, 10.16, 12.363], [6.27, 8.581, 8.271], [0.687, 0.964, 6.66], [1.998, 9.444, 10.591], [1.427, 2.581, 9.876], [10.127, 7.461, 5.52], [0.985, 8.248, 10.972], [0.096, 8.623, 7.935], [5.405, 4.219, 6.298], [5.405, 4.791, 10.004], [1.073, 3.748, 7.488], [0.381, 2.865, 8.643], [3.674, 9.359, 5.454], [9.162, 3.197, 11.028], [3.021, 3.514, 5.625], [7.363, 8.966, 10.544], [0.8, 4.905, 5.164], [3.624, 8.198, 15.817], [8.381, 9.461, 12.887], [4.201, 8.738, 13.064], [0.868, 6.426, 5.732], [5.882, 3.19, 10.097], [1.425, 3.586, 5.913], [3.498, 0.993, 8.255], [4.831, 1.484, 5.558], [4.603, 10.494, 7.624], [6.392, 0.618, 9.5], [6.742, 6.724, 6.541], [9.913, 8.779, 6.473], [4.023, 2.496, 7.857], [3.467, 0.878, 9.851], [2.677, 2.332, 12.275], [5.949, 1.122, 12.043], [8.539, 7.005, 11.806], [6.857, 8.356, 6.785], [5.701, 3.449, 13.215], [4.62, 9.333, 16.391], [9.68, 3.572, 9.533], [6.563, 5.663, 10.728], [1.055, 6.288, 7.351], [6.543, 4.367, 14.222], [7.592, 5.736, 11.949], [1.317, 7.613, 8.241], [8.54, 8.596, 11.562], [0.813, 2.128, 5.51], [10.022, 8.884, 10.952], [2.126, 0.716, 7.402], [4.644, 6.916, 15.86], [10.419, 2.674, 12.072], [6.137, 9.443, 5.789], [8.117, 1.992, 10.924], [1.296, 7.168, 9.788], [3.479, 10.039, 10.746], [4.003, 4.916, 10.782], [8.081, 3.975, 14.791], [5.452, 5.758, 6.912], [6.524, 1.781, 10.636], [3.242, 7.932, 6.12], [4.287, 6.706, 6.305], [4.719, 9.168, 10.203], [4.372, 2.923, 6.314], [5.309, 5.519, 8.518], [1.539, 3.052, 11.451], [6.865, 5.75, 13.399], [2.642, 5.783, 14.168], [8.085, 2.72, 18.225], [2.482, 3.463, 21.83], [4.233, 4.877, 22.316], [5.811, 0.76, 16.876], [9.276, 0.011, 15.746], [4.232, 10.124, 22.33], [5.987, 5.989, 22.036], [7.026, 5.708, 18.56], [9.481, 3.46, 21.834], [0.732, 4.875, 22.316], [2.496, 3.859, 19.5], [5.631, 4.557, 15.529], [2.482, 0.737, 22.034], [10.06, 6.308, 19.202], [4.231, 8.751, 23.802], [9.552, 10.21, 19.609], [7.728, 3.502, 23.789], [5.991, 8.911, 19.71], [10.411, 6.669, 17.221], [9.483, 2.209, 23.418], [2.482, 8.711, 21.846], [4.229, 3.505, 23.787], [0.733, 10.123, 22.33], [5.713, 7.28, 18.553], [9.276, 1.601, 19.225], [0.152, 4.037, 15.512], [2.172, 2.133, 16.59], [1.431, 4.652, 11.647], [7.734, 4.875, 22.32], [0.732, 6.309, 23.847], [7.386, 4.381, 20.125], [4.233, 1.066, 23.847], [5.979, 3.465, 21.832], [5.98, 8.712, 21.847], [1.611, 2.27, 18.544], [7.683, 9.875, 20.259], [0.733, 1.065, 23.848], [0.735, 3.504, 23.787], [7.897, 1.532, 16.657], [2.483, 7.456, 23.426], [6.151, 3.973, 18.032], [7.738, 6.309, 23.85], [9.482, 0.732, 22.039], [5.984, 0.738, 22.036], [8.884, 4.672, 17.931], [7.544, 6.55, 16.617], [3.761, 2.208, 19.876], [0.93, 0.027, 20.234], [9.484, 5.987, 22.032], [9.48, 8.709, 21.845], [4.232, 6.31, 23.846], [5.578, 3.173, 19.824], [7.731, 10.123, 22.332], [5.983, 2.213, 23.417], [7.432, 9.573, 15.484], [2.65, 0.544, 19.322], [6.542, 9.634, 17.894], [3.921, 1.357, 17.253], [2.483, 2.214, 23.416], [4.23, 4.74, 20.087], [2.481, 5.989, 22.031], [9.927, 6.516, 14.413], [0.369, 1.419, 15.564], [9.288, 5.526, 15.916], [7.733, 1.064, 23.852], [9.484, 7.455, 23.426], [0.733, 8.75, 23.802], [5.984, 7.458, 23.427], [0.87, 4.964, 20.04], [7.728, 8.749, 23.803], [3.12, 8.62, 14.318], [2.884, 5.881, 12.103], [5.579, 1.052, 14.817], [6.338, 8.108, 16.506], [4.342, 2.062, 13.396], [8.556, 4.416, 11.871], [2.799, 4.188, 17.34], [8.621, 1.174, 14.092], [6.876, 0.026, 13.608], [8.259, 6.934, 19.574], [4.082, 7.435, 12.142], [1.945, 10.244, 17.604], [3.698, 4.868, 15.642], [2.255, 7.621, 16.436], [0.15, 9.033, 15.398], [0.334, 8.15, 19.267], [1.068, 7.439, 14.387], [1.368, 7.452, 12.336], [9.544, 9.814, 17.643], [3.21, 2.94, 15.02], [4.287, 9.919, 20.011], [6.392, 1.628, 18.79], [9.78, 2.76, 14.321], [0.749, 8.63, 17.344]]}, "structure_after_r2SCAN": {"cell_angstrom": [10.5, 10.5, 29.0], "elements": "O Si O O O O Si O O O Si O O O Si O O Si O Si O Si O O O Si O Si Si O Si Si O O O O Si O O O O O Si O O O O O Si Si Si Si O O O O O O O O Si O O Si Si Si O O Si O Si O O Hf O Hf Hf Hf Hf O Hf O Hf Hf O O Hf O Hf O Hf O Hf O O Hf O O O Hf O Hf O O O O O O O O O O Hf O O O O O O O O O O O Hf Hf Hf O Hf O O Hf O O O O Hf O Hf O Hf O O O Sn O Sn Sc O O O Sn O O O Sn O O O Sc O O O O O Sn Sn", "tags": "01010000100110100100010101110100001000111101111011010101101111101001001111221122122112121211222211111221222112212122211112221221111212111222212111111111111111111111111", "positions_angstrom": [[2.121, 7.28, 5.148], [6.263, 9.561, 9.548], [10.264, 1.556, 7.883], [5.716, 8.96, 13.552], [2.691, 8.242, 7.638], [8.355, 8.876, 6.703], [4.831, 10.38, 6.032], [0.05, 10.174, 5.923], [3.722, 10.2, 12.351], [6.27, 8.581, 8.271], [0.687, 0.964, 6.66], [2.104, 9.421, 10.524], [1.431, 2.574, 9.861], [10.127, 7.461, 5.52], [1.049, 8.283, 10.951], [0.096, 8.623, 7.935], [5.405, 4.219, 6.298], [5.449, 4.818, 9.997], [1.073, 3.748, 7.488], [0.381, 2.865, 8.643], [3.674, 9.359, 5.454], [9.198, 3.249, 11.007], [3.021, 3.514, 5.625], [7.502, 9.094, 10.45], [0.8, 4.905, 5.164], [3.648, 8.246, 15.775], [8.404, 9.477, 12.86], [4.231, 8.776, 13.033], [0.868, 6.426, 5.732], [5.926, 3.227, 10.042], [1.425, 3.586, 5.913], [3.498, 0.993, 8.255], [4.831, 1.484, 5.558], [4.603, 10.494, 7.624], [6.455, 0.686, 9.408], [6.742, 6.724, 6.541], [9.913, 8.779, 6.473], [4.023, 2.496, 7.857], [3.504, 0.913, 9.849], [2.709, 2.374, 12.235], [5.971, 1.146, 11.951], [8.612, 7.074, 11.669], [6.857, 8.356, 6.785], [5.789, 3.534, 13.08], [4.661, 9.388, 16.299], [9.696, 3.611, 9.506], [6.629, 5.703, 10.662], [1.055, 6.288, 7.351], [6.599, 4.454, 14.112], [7.664, 5.814, 11.873], [1.317, 7.613, 8.241], [8.625, 8.673, 11.505], [0.813, 2.128, 5.51], [10.123, 8.993, 10.964], [2.126, 0.716, 7.402], [4.664, 6.963, 15.777], [10.452, 2.733, 12.044], [6.137, 9.443, 5.789], [8.15, 2.047, 10.911], [1.292, 7.172, 9.783], [3.548, 10.074, 10.736], [4.07, 4.942, 10.809], [8.116, 4.039, 14.688], [5.452, 5.758, 6.912], [6.57, 1.826, 10.571], [3.242, 7.932, 6.12], [4.287, 6.706, 6.305], [4.833, 9.245, 10.236], [4.372, 2.923, 6.314], [5.309, 5.519, 8.518], [1.565, 3.088, 11.42], [6.936, 5.854, 13.32], [2.675, 5.817, 14.119], [8.141, 2.804, 18.139], [2.506, 3.516, 21.682], [4.256, 4.93, 22.168], [5.897, 0.827, 16.781], [9.334, 0.073, 15.634], [4.256, 10.177, 22.181], [6.01, 6.042, 21.887], [7.015, 5.76, 18.399], [9.505, 3.512, 21.686], [0.756, 4.928, 22.168], [2.51, 3.907, 19.399], [5.682, 4.632, 15.407], [2.506, 0.79, 21.885], [10.026, 6.358, 19.116], [4.255, 8.803, 23.653], [9.571, 10.284, 19.5], [7.752, 3.555, 23.64], [6.029, 8.946, 19.593], [10.422, 6.746, 17.121], [9.507, 2.261, 23.27], [2.505, 8.764, 21.698], [4.252, 3.558, 23.638], [0.757, 10.176, 22.181], [5.715, 7.348, 18.384], [9.33, 1.68, 19.108], [0.172, 4.128, 15.402], [2.244, 2.172, 16.491], [1.475, 4.692, 11.577], [7.758, 4.928, 22.171], [0.756, 6.362, 23.698], [7.418, 4.39, 19.948], [4.257, 1.119, 23.698], [6.003, 3.518, 21.684], [6.004, 8.765, 21.698], [1.659, 2.314, 18.414], [7.693, 9.954, 20.117], [0.757, 1.118, 23.7], [0.759, 3.556, 23.638], [7.981, 1.631, 16.548], [2.506, 7.509, 23.277], [6.134, 4.042, 17.888], [7.762, 6.362, 23.701], [9.506, 0.785, 21.89], [6.008, 0.79, 21.887], [8.903, 4.776, 17.817], [7.562, 6.631, 16.472], [3.791, 2.258, 19.75], [0.963, 0.07, 20.082], [9.507, 6.04, 21.883], [9.504, 8.761, 21.696], [4.256, 6.363, 23.697], [5.592, 3.226, 19.683], [7.755, 10.175, 22.183], [6.006, 2.266, 23.268], [7.456, 9.681, 15.41], [2.7, 0.588, 19.208], [6.607, 9.695, 17.786], [3.981, 1.393, 17.146], [2.507, 2.266, 23.267], [4.249, 4.793, 19.943], [2.505, 6.042, 21.882], [9.948, 6.625, 14.315], [0.418, 1.491, 15.442], [9.316, 5.62, 15.807], [7.756, 1.117, 23.703], [9.508, 7.508, 23.277], [0.756, 8.803, 23.653], [6.008, 7.511, 23.279], [0.882, 5.03, 19.908], [7.752, 8.802, 23.654], [3.142, 8.66, 14.275], [2.912, 5.919, 12.081], [5.635, 1.144, 14.718], [6.365, 8.187, 16.399], [4.41, 2.164, 13.324], [8.621, 4.489, 11.832], [2.834, 4.229, 17.233], [8.66, 1.242, 13.971], [6.908, 0.09, 13.524], [8.214, 6.986, 19.465], [4.103, 7.481, 12.101], [2.009, 10.277, 17.483], [3.762, 4.926, 15.576], [2.286, 7.664, 16.398], [0.211, 9.105, 15.314], [0.288, 8.201, 19.169], [1.117, 7.496, 14.351], [1.416, 7.481, 12.306], [9.586, 9.915, 17.529], [3.291, 3.009, 14.927], [4.336, 9.969, 19.873], [6.447, 1.699, 18.651], [9.794, 2.822, 14.26], [0.774, 8.692, 17.274]]}, "run_times": ["melt and quench of 2 cells with the learned potential PET-MAD, 64 runs (167 atoms): 2,119 to 5,516 s each on 4 vCPUs (AMD EPYC, Intel Xeon).", "r²SCAN relaxation, 127 runs (167 atoms): 116 to 1,240 s each on 16 vCPUs (AMD EPYC, Intel Xeon).", "HSE06 single point, 4 runs (167 atoms): 439 to 842 s each on 16 vCPUs (AMD EPYC, Intel Xeon)."]}